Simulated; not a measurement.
{"formula": "RaCeMn2O5", "space_group": "P4/mmm", "property": "electric field gradients and quadrupole couplings", "method": {"name": "r²SCAN+U (U = 1 eV on Ce and 1.7 eV on Mn)", "program": "dft", "known_error": "In our tests on 74 crystals, none a known magnet or with a U, 83 quadrupole couplings lay typically 10% from the measured ones, but small ones can be far off, and in four salts with nearly degenerate d orbitals Fe's Mössbauer splittings were mostly 1.6 to 3 times too large."}, "notes": ["The gradients are for atoms at rest. Vzz is the tensor's principal value of largest size. A coupling is the size of eQVzz/h, for the isotope's tabulated quadrupole moment Q (Stone, IAEA, INDC(NDS)-0833, 2021). A site's number counts its element's sites in the structure's order.", "Spin–orbit coupling is left out, which can move the gradients at and beside Ce. In our tests it moved some heavy elements' by next to nothing, and Bi's in Bi₂Se₃ by over half.", "We haven't compared a gradient at Ra with measurement, so the known error doesn't cover it.", "The remaining notes are on the crystal's structure and ground state.", "Nearly all the compounds of Ra from which the hull is built are copies of like elements' compounds, so a missing competing phase is likelier than usual.", "r²SCAN+U can choose the wrong magnetic order, or give one to a crystal that really has none."], "caution": "Some of these results are doubtful; see the notes after them.", "values": {"sites": {"Ra": {"Vzz_1e21_V_per_m2": 23.3, "asymmetry": 0.03}, "Ce": {"Vzz_1e21_V_per_m2": null}, "Mn": {"Vzz_1e21_V_per_m2": 1.35, "asymmetry": 0.2, "Vzz_axis": "along c (towards a neighbouring O)", "isotope": "55Mn", "quadrupole_coupling_size_MHz": 10.8, "highest_NQR_line_MHz": 3.21}, "O1": {"Vzz_1e21_V_per_m2": 4.35, "asymmetry": 0.01, "isotope": "17O", "quadrupole_coupling_size_MHz": 2.69, "highest_NQR_line_MHz": 0.808}, "O2": {"Vzz_1e21_V_per_m2": 5.87, "asymmetry": 0.19, "isotope": "17O", "quadrupole_coupling_size_MHz": 3.64, "highest_NQR_line_MHz": 1.08}}}, "structure": {"cell": {"a": 4.029, "c": 7.764}, "sites": [["Ra", "1a", 0, 0, 0], ["Ce", "1b", 0, 0, 0.5], ["Mn", "2h", 0.5, 0.5, 0.2631], ["O", "1c", 0.5, 0.5, 0], ["O", "4i", 0, 0.5, 0.3123]], "relaxed_in": "r²SCAN+U (U = 1 eV on Ce and 1.7 eV on Mn)", "starting_structure": "a guess, made by putting other elements into another crystal's structure, with its cell estimated from like compounds, by learned potentials and a fit to DFT's volumes"}, "ground_state": {"method": "r²SCAN+U", "program": "dft", "energy_above_hull_meV_per_atom": 0, "magnetic_order": "ferrimagnetic", "kind_of_order_is_decided_in_this_method": false}, "notes_on_the_results": {"notes": ["In 10²¹ V/m², Vzz comes out as −1.49 (asymmetry 0.33) at Ce. That isn't given as a value, since the f shell may be partly filled, and this calculation can't be relied on for which of its orbitals are filled.", "At Mn, a coarser mesh of k-points changes the gradient by 7%.", "By Löwdin's projections, Mn's d orbitals hold 5.19 electrons, and dxy + dx²−y² − (dxz + dyz)/2 − dz² is −0.10, with z along the axis of Vzz. These counts move charge from anions to cations, so they compare only between sites with like neighbours, and to about 0.03 electron. A positive imbalance makes Vzz more positive, but uneven p orbitals, which aren't counted, often outweigh it.", "At Ra, O1 and O2, a coarser mesh of k-points may change the gradient by up to a quarter, or by 0.04 × 10²¹ V/m² where it is small.", "The gradients are those of the magnetic state, whose order, uneven filling of the orbitals or slight distortion can give a site a gradient or an asymmetry that the structure's symmetry forbids. Where it makes a site's atoms differ, the largest is given. Vzz runs from +1.21 to +1.35 at Mn. An NQR line leaves out the hyperfine field of that order, which would split it.", "The remaining notes are on the crystal's structure and ground state.", "The magnetic order is undecided, since most of the net moment is that of Ce spins, alone or in chains or layers, on which the other spins' couplings largely cancel, and no order was obtained that differs only in that these alternate.", "The electrons with a U may settle in several states, and this is the lowest that a search found in this cell.", "The crystal comes out as a metal with its U, which suits insulators: a U favours moments, and an order of charges or orbitals that would open a gap can be missed."]}, "run_times": {"this_property": ["r²SCAN+U single point with electric field gradients, 2 runs (9 atoms, spin-polarised): 81 s (3,150 k-points) and 2.7 min (1,452 k-points) on 16 vCPUs.", "r²SCAN+U single point (9 atoms, 700 k-points, spin-polarised): 1.8 min on 16 vCPUs (Intel Xeon).", "Together these used 94 vCPU-minutes."]}}